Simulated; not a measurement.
{"step": "SiH3N(CH3)2* → N(CH3)2* + SiH3*", "covered_by": "Me-amd*, 3 in the cell, or 1.9 a nm²", "abbreviations": {"Me-amd": "N,N'-dimethylacetamidinate, C4H9N2"}, "face": "NiSi(111)", "about": "Part of a network of reactions for the thermal atomic layer deposition of NiSi on itself. The slab was cut from the crystal at rev-vdW-DF2's lattice (a = 5.156, b = 3.364, c = 5.600 Å), and is 8.2 Å thick, with its lowest 57% of atoms held and Ni and Si outermost. In rev-vdW-DF2 it had the lowest surface energy, by only 1 to 3%, of 39 endings of 9 low-index faces that aren't polar, each in its smallest cell, at chemical potentials midway between those of the film's equilibria with its two neighbouring solids. In rev-vdW-DF2's tests of this slab with Cl, CO and an adatom, a finer k-mesh than the energies' moved an energy of adsorption by up to 0.01 eV (0.8%), a wider cell (where the site was the same) by 0.009 eV (0.7%), and more held layers by 0.03 eV (2.3%), where the percentages are of those energies' mean size.", "method": "Plane-wave PAW DFT in our DFT code. rev-vdW-DF2 made the structures and vibrations, from starts that learned potentials proposed, and r²SCAN+rVV10, optB88-vdW and RPBE are single points on those structures. optB88-vdW is close kin to rev-vdW-DF2, so their agreement shows little. RPBE has no dispersion, so it binds large fragments too weakly, to the slab and to each other. A star marks what is adsorbed. Energies are electronic, with no zero-point energy unless they say so. PET-MAD ran with D3 dispersion. The slab is Ni56Si64, with its lowest 68 atoms held, in a cell of 1.54 nm² by 25 Å, with a dipole correction. Its k-mesh is 2×2 shifted for structures and 3×3 shifted for energies, which are extrapolated from a Gaussian smearing of 0.2 eV. Each energy had a search for lower electronic states. rev-vdW-DF2's also tested for a magnet, and the other methods have spin only where it found one. In a bond or a structure the slab's atoms are marked (s) and the layer's (l), and z is from the slab's highest atom under the layer alone. Atoms count as bonded within 1.22 times the sum of their covalent radii plus 0.1 Å, and hollows of different stacking aren't told apart. Wavenumbers are with the slab held still, so by the reduced mass the stretch of a bond to one of its atoms is too low, by up to about half where that atom is much the lighter. The layer is held still too, so the stretch of a heavy atom's bond to one of its light atoms can be several times too low. The layer's copies are spectators, and whatever the equation names is added to them. Every structure has that same count, which stay whole on the slab but are arranged anew, and its energy is taken against the layer alone, as its own search arranged it, which needn't be the lowest way. What is added can squeeze the spectators into the rest of a small cell, which can cost more than on a wide face at this coverage. Only a metal atom that is added, bare or in a complex, may bond to spectators, and not if one of its ligands is their like. Any other bond to one counts as another species, and so as another step. Whether such a layer would form, or last at a process's temperature, isn't tested here. Each reactant and product is at its lowest found, in a cell of its own with the whole layer. But SiH3N(CH3)2* was sought by landing the free molecule, so a lower form may lie behind a barrier. A path may pass through such a form, and the values still count from the given one.", "the_layer_alone_in_rev-vdW-DF2": {"copies_by_their_bonds": {"C to 1 Si; N to 1 Si (×2)": 2, "N to 1 Si (×2)": 1}}, "search": "The learned potential PET-MAD began 18 scans and 40 guesses with the bonds half made, tried tops in 112 further arrangements of the spectators, and refined the lowest. Another search began from a low pose of SiH3N(CH3)2* that DFT had relaxed. DFT tried only the lowest few paths, and a lower one may exist. Moves between sites, of the spectators too, are taken to be faster than the step.", "known_errors": ["Against 15 barriers of small molecules on Ru, Rh, Ir and NiAl, derived from measurements (three are those of functionals that match molecular beams, one of them RPBE), the mean absolute error was 0.41 eV (46% of the mean size) in rev-vdW-DF2, 0.50 (55%) in r²SCAN+rVV10, 0.35 (39%) in optB88-vdW and 0.16 (18%) in RPBE. On average rev-vdW-DF2 put the 7 from the gas 0.56 eV (77%) too low, the 5 splittings on the surface 0.29 eV (31%) too low and the 3 recombinations 0.28 eV (22%) too high. In rev-vdW-DF2, 29 differences between them of over 0.2 eV (0.87 on average) were 58% off, and 86% had the right sign. So rev-vdW-DF2 missed our pass mark (0.2 eV and 25%, with differences under 50% off and 85% right in sign). RPBE met it. Trends between faces are barely tested. No measured case had a halogen, a precursor or a large ligand, or was on Mo or a silicide.", "That check is of clean faces. Among spectators only two values were checked, water's binding among O on Ru and CO's barrier to burning among O on Rh (with 0.44 of a layer, against the measured 0.5), and the mean absolute error was 0.18 eV (20% of the mean size) in rev-vdW-DF2, 0.33 (37%) in r²SCAN+rVV10, 0.18 (21%) in optB88-vdW and 0.27 (30%) in RPBE. These are too few for a pass.", "A lower arrangement may exist. A fragment that is no step's reactant has seldom had such a start.", "Of 161 random states and tops on covered faces, a search twice as long from another seed found one lower by over 0.1 eV for 29 (18%), by 1.12 eV at most, and only a higher one for 25. It found one for 1 of the 2 that had none.", "In 14 random cases with no spin in the narrower cells, VASP's r²SCAN+rVV10 gave the saddles' heights over their two ends within 0.008 eV of this program's on average (1.0% of their mean size), and 0.04 eV at worst."], "outcome": "The top is a saddle that was converged on DFT's forces, with a negative curvature along its mode. DFT relaxations from its two sides gave the structures before and after it. Those could stop at 0.05 eV/Å, so either may be a shelf and no true minimum.", "top_above_the_reactants_eV": {"covered": {"rev-vdW-DF2": 0.04, "r²SCAN+rVV10": 0.04, "optB88-vdW": 0.0, "RPBE": 0.01, "range": "0.04 eV, of values near zero (0.04 eV without RPBE)"}, "clean": {"r²SCAN+rVV10": -0.22, "optB88-vdW": -0.04, "RPBE": -0.11}}, "top_above_the_free_molecule_eV": {"covered": {"rev-vdW-DF2": -1.09, "r²SCAN+rVV10": -1.34, "optB88-vdW": -1.1, "RPBE": 0.53, "range": "1.87 eV, 184% of their mean size (0.25 eV without RPBE)", "signs": "differ, but only by RPBE's"}, "clean": {"rev-vdW-DF2": -1.34, "r²SCAN+rVV10": -1.62, "optB88-vdW": -1.28, "RPBE": -0.19}}, "rise_of_the_top_from_the_clean_face_eV": {"rev-vdW-DF2": 0.25, "r²SCAN+rVV10": 0.28, "optB88-vdW": 0.18, "RPBE": 0.72, "range": "0.54 eV, 151% of their mean size (0.10 eV without RPBE)", "signs": "agree"}, "entrance": {"about": "A rough estimate of what it costs to get through the layer. PET-MAD pressed the molecule through the layer onto the slab and lifted it off in several ways, and DFT relaxed only the highest point of the lowest one or two, with the height of its centre held and springs that keep its bonds from stretching far, which can raise it. A point whose layer then moved by over 0.8 Å is passed over, so the easiest way in may be lower. It lay 5.2 Å from the slab. That is no saddle, it includes any rearranging of the layer, and the factor has no entropy. The layer moved by up to 0.8 Å in that relaxation, so a point further in may lie higher.", "above_the_free_molecule_eV": {"rev-vdW-DF2": 0.12, "r²SCAN+rVV10": 0.25, "optB88-vdW": 0.03, "RPBE": -0.04, "range": "0.29 eV, 264% of their mean size (0.22 eV without RPBE)", "signs": "differ, but only by RPBE's"}, "°C": [200, 300, 400], "log10_Boltzmann_factor": {"rev-vdW-DF2": [-1.3, -1.1, -0.9], "r²SCAN+rVV10": [-2.7, -2.2, -1.9], "optB88-vdW": [-0.3, -0.3, -0.2], "RPBE": [0.0, 0.0, 0.0], "range": [2.7, 2.2, 1.9], "range_without_RPBE": [2.4, 1.9, 1.7]}}, "rates": {"about": "By transition-state theory, at kT/h over the highest in free energy of the top and the two sides, with no tunnelling, diffusion or count of equivalent paths. Where two fragments meet, a constant is per site, and is to be multiplied by both coverages. The adsorbate's atoms vibrate harmonically on a rigid slab, with imaginary modes and those under 50 cm⁻¹ raised to that, which understates the entropy of what is loosely bound. They leave out the layer's own vibrations and the entropy of its arrangements. The products apart have no energy here, so no rise to them is counted.", "°C": [200, 300, 400], "forward": {"rev-vdW-DF2_zero_point_change_to_the_top_eV": -0.03, "rev-vdW-DF2_prefactor_over_the_top_at_300_°C_per_s": "9.0e+12", "log10_rate_constant_per_s": {"rev-vdW-DF2": [12.7, 12.8, 12.9], "r²SCAN+rVV10": [12.8, 12.9, 12.9], "optB88-vdW": [13.0, 13.1, 13.1], "RPBE": [13.0, 13.1, 13.1], "range": [0.3, 0.3, 0.2], "range_without_RPBE": [0.3, 0.3, 0.2]}}, "from_the_gas": {"about": "Of an ideal gas that is trapped at every collision, and then either leaves or takes this step, on 15 sites a nm². It assumes a free way to where the path begins, which may be a ready hole in the layer, so the real chance may be orders of magnitude lower, as by the entrance's factor.", "collisions_per_site_and_s_at_10_Pa": [9300.0, 8500.0, 7800.0], "log10_chance_per_collision_if_the_way_in_is_free": {"rev-vdW-DF2": [0.0, 0.0, 0.0], "r²SCAN+rVV10": [0.0, 0.0, 0.0], "optB88-vdW": [0.0, 0.0, 0.0], "RPBE": [-12.2, -11.0, -10.2], "range": [12.2, 11.0, 10.2], "range_without_RPBE": [0.0, 0.0, 0.0]}}}, "in_rev-vdW-DF2": {"apart": {"SiH3N(CH3)2*": "N to 1 Si; Si to 1 Ni and 1 Si; H to 1 Ni", "SiH3*": "Si to 1 Si"}, "along_the_path": {"before": {"eV_against_the_top_on_the_structures_mesh": -0.05, "parting_N5–Si10_Å": 2.16, "bonded": "N to 1 Si; Si to 1 Ni and 1 Si; H to 1 Ni"}, "top": {"eV_against_the_top_on_the_structures_mesh": 0.0, "parting_N5–Si10_Å": 2.87, "bonded": "N to 1 Si; Si to 1 Ni and 1 Si; H to 1 Ni"}, "after": {"eV_against_the_top_on_the_structures_mesh": -0.02, "parting_N5–Si10_Å": 3.28, "bonded": "N to 1 Si; Si to 1 Ni and 1 Si; H to 1 Ni"}}, "at_the_top": {"bonds_to_the_slab_Å": {"N5–Si(s)": [1.79], "Si10–Ni(s)": [2.36], "Si10–Si(s)": [2.36], "H11–Ni(s)": [1.65]}, "own_bonds_Å": {"C1–N5": 1.46, "N5–C6": 1.46, "Si10–H11": 1.61, "Si10–H12": 1.51, "Si10–H13": 1.5}, "bader_charge_e": -0.86, "bader_charges_e": {"C1": 0.33, "N5": -1.39, "C6": 0.33, "Si10": 1.73}, "work_function_eV": {"the_layer_alone": 3.22, "with_it": 3.15}, "wavenumbers_cm-1": "32i 92 121 134 193 212 235 274 293 296 332 444 487 519 627 813 898 935 1041 1069 1113 1136 1226 1328 1381 1400 1410 1419 1427 1452 1630 2017 2104 2856 2865 2904 2913 2963 2980", "to_the_nearest_spectators_Å": ["H4–H(l) 2.14", "H8–H(l) 2.28", "Si10–H(l) 3.50"], "structure_Å": "C1 0.00 0.00 2.65; H2 -0.79 -0.50 2.07; H3 -0.47 0.62 3.43; H4 0.60 -0.78 3.16; N5 0.84 0.83 1.78; C6 1.93 1.40 2.55; H7 2.50 2.12 1.95; H8 2.62 0.62 2.92; H9 1.52 1.94 3.43; Si10 -0.93 3.07 1.57; H11 -1.56 4.54 1.34; H12 -1.78 2.79 2.80; H13 0.44 3.42 2.08; Si(s) 1.04 0.45 0.05; Si(s) -1.99 2.02 -0.25; Ni(s) -1.42 4.43 -0.30; H(l) 0.58 -2.86 2.64; H(l) 4.76 -0.06 2.51; H(l) -4.40 3.01 2.00"}}, "notes": ["SiH3N(CH3)2* is bound differently on the clean face (N to 1 Si), so the two faces' values are of unlike states.", "Some of the clean face's values are from a cell of another width.", "Where a top lies below the reactants or the products, the barrier is only the rise to the higher of those.", "In RPBE the reactant lies above the free molecule at this structure, so barriers and rates from that state mean little there."], "doubts": ["Some of these results are doubtful; see the notes after them."], "notes_on_the_results": {"doubts": ["In rev-vdW-DF2 1 of 8 starts of SiH3N(CH3)2* didn't stay as they were. The lowest of those became N(CH3)2* + SiH3*, 0.30 eV above the given state, which may be short-lived.", "In rev-vdW-DF2 1 of 5 starts of SiH3N(CH3)2* on the clean face didn't stay as they were. The lowest of those became SiH2N(CH3)2* + H*, 0.48 eV below the given state, which may be short-lived.", "On PET-MAD 13 of 112 starts of SiH3N(CH3)2* on the clean face broke up, so it may split as it lands. Its state is only the lowest that stayed whole."]}, "run_times": ["a search for a fragment's layers with the learned potential PET-MAD (240 atoms): 5,788 s on 16 vCPUs (AMD EPYC).", "anneals by molecular dynamics, and relaxations with a learned potential, and not DFT (165 atoms): 123 s on one shared H100.", "relaxations with a learned potential, and not DFT (165 atoms): 2 s on one shared H100.", "rev-vdW-DF2 relaxation of a slab in our DFT code, 5 runs (165 atoms): 231 to 584 s each on 16 vCPUs (AMD EPYC, Intel Xeon).", "rev-vdW-DF2 single point on a slab in our DFT code, with a search for lower electronic states, 4 runs (165 to 178 atoms): 68 to 925 s each on 16 vCPUs (AMD EPYC, Intel Xeon).", "a search for a fragment's poses with the learned potential PET-MAD (133 atoms): 1,913 s on 16 vCPUs (Intel Xeon).", "a search for a step's saddles with the learned potential PET-MAD, 3 runs (133 to 178 atoms): 2,888 to 8,733 s each on 16 vCPUs (AMD EPYC, Intel Xeon).", "a search for a fragment's poses among spectators with the learned potential PET-MAD (178 atoms): 4,364 s on 16 vCPUs (Intel Xeon).", "rev-vdW-DF2 search for a saddle and its ends in our DFT code, with the learned potential PET-MAD choosing the steps, 2 runs (178 atoms): 997 to 1,414 s each on 16 vCPUs (Intel Xeon).", "r²SCAN+rVV10 single point on a slab in our DFT code, with a search for lower electronic states, 2 runs (165 to 178 atoms): 362 to 400 s each on 16 vCPUs (Intel Xeon).", "optB88-vdW single point on a slab in our DFT code, with a search for lower electronic states, 2 runs (165 to 178 atoms): 99 to 195 s each on 16 vCPUs (AMD EPYC, Intel Xeon).", "RPBE single point on a slab in our DFT code, with a search for lower electronic states, 2 runs (165 to 178 atoms): 69 to 126 s each on 16 vCPUs (AMD EPYC, Intel Xeon).", "rev-vdW-DF2 force constants of an adsorbate by finite differences in our DFT code, 3 runs (178 atoms): 1,726 to 2,577 s each on 16 vCPUs (Intel Xeon)."]}